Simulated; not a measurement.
{"formula": "Fe2Ga3", "space_group": "P-3m1", "property": "magnetic ground state among collinear orders", "method": {"name": "r²SCAN", "program": "dft", "known_error": "On metals of V to Ni other than oxides and halides in our tests, it told rightly whether a magnet has a net moment or is an antiferromagnet in 82 of 96, made strong magnets' net moments 14% too large on average, and gave moments to 13 of 22 that have no magnetic order. Its competing phases and elements may have used one too. Put on one zero, their energies agreed within 0.13 meV per atom in nine of ten, but about one magnetic run in fifty ended in another state."}, "notes": ["The moments are spins alone, and a site's is that within a sphere whose radius is about 0.4 of its atom's shortest bond.", "A label such as Ga1 counts that element's sites, in the structure's order.", "r²SCAN puts the magnetic metals Cr, Fe and Co too low in energy beside many of their compounds, so one that has been made can seem unstable, most of all where that element is among its competing phases.", "r²SCAN can give a metal moments that are too large, or that the real one lacks, and can choose the wrong order."], "caution": "Some of these results are doubtful; see the notes after them.", "structure": {"cell": {"a": 4.147, "c": 4.938}, "sites": [["Fe", "2d", "1/3", "2/3", 0.1043], ["Ga", "1a", 0, 0, 0], ["Ga", "2d", "1/3", "2/3", 0.6142]], "relaxed_in": "r²SCAN", "starting_structure": "a calculated one from the Alexandria database"}, "values": {"magnetic_order": "antiferromagnetic", "kind_of_order_is_decided_in_this_method": false, "net_moment_μB_per_formula_unit": 0.0, "site_moments_μB": {"Fe": [2.44, -2.44], "Ga1": [0.08, -0.08]}, "list_of_orders": [{"order": "the ground state's order (spins opposed in none of the Fe–Fe pairs at 2.60 Å and all at 4.60 Å)", "energy_meV_per_magnetic_atom": -2.3}, {"order": "parallel spins", "energy_meV_per_magnetic_atom": 0}, {"order": "spins opposed in 1/6 of the Fe–Fe pairs at 2.60 Å and 1/3 at 4.60 Å", "energy_meV_per_magnetic_atom": 93}, {"order": "spins opposed in 1/3 of the Fe–Fe pairs at 2.60 Å and 1/3 at 4.60 Å", "energy_meV_per_magnetic_atom": 129}, {"order": "spins opposed in all of the Fe–Fe pairs at 2.60 Å and none at 4.60 Å (1.8 μB on Fe)", "energy_meV_per_magnetic_atom": 452}]}, "ground_state": {"method": "r²SCAN", "program": "dft", "energy_above_hull_meV_per_atom": 9}, "notes_on_the_results": {"notes": ["By their coarse meshes of k-points, the list's energies can be several meV off.", "The magnetic order is undecided, since the lowest states are too close to rank with confidence. One of them has a net moment of 4.5 μB per formula unit, and the values are for another. Spins are parallel out to 4.15 Å, and opposed in all of the Fe–Fe pairs at 4.58 Å and in none at 4.90 Å. The spins form (001) layers 1.0 to 3.9 Å apart, two up and two down.", "This is the lowest state found from ten collinear starts. The list's distances and energies, per Fe, are from rougher runs with fewer k-points, on the structure relaxed from parallel spins. With the two compared states relaxed and with the full k-points, this state lies 2.4 meV per Fe below parallel spins. The list leaves out further states, from +175 up."]}}